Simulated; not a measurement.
{"formula": "Na2CoPd2O6", "space_group": "C2/m", "property": "refractive index and optical absorption", "method": {"name": "r²SCAN+U by independent particles, moved to HSE06's gap, without excitons, local fields, phonons or spin–orbit coupling", "program": "dft", "known_error": "We have no test on magnets, and in our tests on 54 other crystals with direct gaps over 1.2 eV, it missed the refractive index measured below the gap by 3% on average."}, "notes": ["In a magnet one shift for all transitions is crude, and those within an ion's own shell, which colour many such crystals, are missing.", "The onsets share the error of HSE06's gap. In our tests on 44 magnetic insulators of 3d metals, HSE06 missed the measured gap, mostly an edge of absorption, by 0.7 eV on average, and was usually too wide.", "The remaining notes are on the crystal's structure and ground state.", "In our tests on oxides, the gap in r²SCAN with a U missed measured ones by 0.5 eV on average, and was about as often too wide as too narrow.", "r²SCAN+U can choose the wrong magnetic order, or give one to a crystal that really has none."], "values": {"refractive_index_at_long_wavelengths": 2.45, "electronic_permittivity": 6.01, "refractive_index_at_589_nm": 2.76, "refractive_index_at_589_nm_by_polarisation": {"perpendicular to the ab plane": 2.34, "along b": 2.93, "along a": 2.96}, "birefringence_at_long_wavelengths": 0.434, "birefringence_at_589_nm": 0.612, "abbe_number": null, "onset_of_direct_absorption_at_1_per_μm_eV": 2.24, "onset_above_band_gap_eV": 0.08, "onset_of_direct_absorption_at_10_per_μm_eV": 2.74, "direct_absorption_at_589_nm_per_μm": 0, "efficiency_of_an_ideal_solar_cell_0.5_μm_thick_by_direct_absorption_percent": 17.0}, "structure": {"cell": {"a": 5.233, "b": 9.195, "c": 5.642, "beta": 107.84}, "sites": [["Na", "4g", 0, 0.1637, 0], ["Co", "2c", 0, 0, 0.5], ["Pd", "4h", 0, 0.3347, 0.5], ["O", "4i", 0.2737, 0, 0.3059], ["O", "8j", 0.2343, 0.1754, 0.6953]], "relaxed_in": "r²SCAN+U (U = 2.3 eV on Co)", "starting_structure": "a calculated one from the Alexandria database"}, "ground_state": {"method": "r²SCAN+U", "program": "dft", "energy_above_hull_meV_per_atom": 0, "magnetic_order": "antiferromagnetic"}, "notes_on_the_results": {"notes": ["Every transition is moved up by 0.93 eV, which makes the least direct gap 2.20 eV, as in HSE06. The band gap in HSE06 is 2.16 eV, and without phonons nothing is absorbed between the two.", "The transition across r²SCAN+U's least direct gap is weak: its Kane energy 2|p|²/m is 0.03 eV, as a mean over polarisations. The first transition at that point whose mean Kane energy is 1 eV or more lies 2.53 eV higher.", "Some polarisation reaches 1 per μm at 2.20 eV, and at 2.35 eV all of them do, a spread of 0.14 eV. The first polarisation lies at 39° from a and the last along b, 90° apart.", "Up to 9 eV, the mean ε₂, smoothed by 0.1 eV, has peaks of 5.2 at 3.5 eV, 9.9 at 4.7 eV, 3.7 at 7.2 eV and 2.6 at 8.4 eV.", "The mean index rises by 0.3053 from 656 to 486 nm, for an Abbe number of 5.8, which doesn't count, since the crystal absorbs at or near those wavelengths.", "Sunlight (AM1.5G) offers 11.3 mA/cm² above the band gap of 2.16 eV, of which a film 500 nm thick on a mirror, with no reflection at its front, absorbs 9.9. With only the radiative loss of a perfect absorber with that gap, a film's efficiency would be 17.0%."]}, "run_times": {"this_property": ["HSE06 single point with band energies (22 atoms, 36 k-points, bands at 7 k-points, spin-polarised): 56 s on 16 vCPUs (AMD EPYC).", "r²SCAN+U single point with independent-particle optics (22 atoms, 144 k-points, 197 bands, k·p interpolation between the k-points, spin-polarised): 94 s on 16 vCPUs (Intel Xeon).", "r²SCAN+U single point with independent-particle optics (22 atoms, 144 k-points, 1 k-point for the optics, 58 empty bands, spin-polarised): 31 s on 16 vCPUs (AMD EPYC).", "Together these used 48 vCPU-minutes."]}}